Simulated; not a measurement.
{"formula": "GaTaO4", "space_group": "P2/c", "property": "point defect", "of": {"defect": "F on O's site", "site": ["O", "4g", 0.229, 0.1139, 0.9206]}, "method": {"name": "r²SCAN supercell at one k-point, searched from several starting structures in PBEsol, corrected for its size, and set against HSE06's band edges, with the energies of the states that are stable or nearly so from a larger supercell of 192 atoms", "program": "VASP 6.6.1, with our DFT code for the band edges and the permittivity, and pydefect 0.10.1 for the correction", "known_error": "Twenty donors' levels were 0.15 eV from measured ones on average, but the seven deeper than 0.1 eV were 0.4 off and the worst 1.4; formation energies were 0.5 eV off for Schottky and Frenkel pairs, nearly all in halides, and a like calculation of neutral oxygen vacancies was 0.8 eV off; those tests had no larger supercell."}, "notes": ["Only the nearest neighbours are listed, so longer bonds may be left out. An element's sites are numbered in the order in which the structure lists them. In such a compound of Ta, HSE06's gap may be too wide as well as too narrow, and the levels' depths err with it. The edges' error also passes into the formation energies of charged states, and of those with a shallow or localised carrier.", "The remaining notes are on the crystal's structure and ground state.", "In a wide-gap oxide of Ti, V, Nb, Ta, Mo or W, the gap in r²SCAN is typically 0 to 15% below the measured edge of absorption, by our tests."], "caution": "Some of these results are doubtful; see the notes after them.", "structure": {"cell": {"a": 4.595, "b": 5.574, "c": 4.966, "beta": 90.53}, "sites": [["Ga", "2e", 0, 0.1617, 0.25], ["Ta", "2f", 0.5, 0.6797, 0.25], ["O", "4g", 0.229, 0.1139, 0.9206], ["O", "4g", 0.2718, 0.386, 0.4194]], "relaxed_in": "r²SCAN", "starting_structure": "a calculated one from the Materials Cloud three-dimensional crystals database, as copied in the data set Massive Atomic Diversity"}, "values": {"host_band_gap_eV": 5.14, "stable_charges": [1, 0, -1], "transition_levels": [{"charges": "+1/0", "above_valence_band_eV": 4.32, "below_conduction_band_eV": 0.82, "kind": "electron localised at the defect"}, {"charges": "0/-1", "above_valence_band_eV": null, "below_conduction_band_eV": null}], "formation_energy_with_fermi_level_at_valence_band_top_eV": {"+1": -3.15, "0": 1.17, "-1": 6.12}, "formation_energy_with_fermi_level_in_mid_gap_eV": -0.58, "growth_for_these_energies": {"favours_the_defect": "most", "chemical_potentials_from_elements_at_0_K_eV": {"F": -3.9, "O": -3.36}, "in_equilibrium_with": ["solid GaO from our own calculations", "solid TaO₂F from our own calculations"]}, "unpaired_electrons": {"+1": 0, "0": 1, "-1": 0}, "capture_of_a_carrier": {"charge_before": 0, "captures": "hole", "zero_phonon_line_eV": 4.32, "relaxation_energy_eV": 1.12, "mean_phonon_energy_meV": 69, "huang_rhys_factor": 16.3, "classical_barrier_to_nonradiative_capture_eV": 2.28, "emission_peak_if_radiative_eV": 3.2, "emission_width_at_300_K_eV": 0.7}}, "ground_state": {"method": "r²SCAN", "program": "our DFT code", "energy_above_hull_meV_per_atom": 0, "magnetic_order": "none"}, "notes_on_the_results": {"notes": ["Charges from +1 to −1 were calculated, in a supercell of 96 atoms whose images lie 10.7 Å apart. There, at one mean-value k-point, away from Γ, VASP relaxed 24 defect structures with PBEsol, and then, with r²SCAN, the best at each charge that the defect held. A relaxation stops, often at its first step in the second functional, once it is predicted to gain under 4 meV more in the first or 8 meV in the second, and that gain is counted. One that runs out of steps may have up to 50 meV left. The size correction (after Kumagai and Oba) uses a static permittivity of 19 to 26 by axis. Each of two sites of O had its own search through the charges. The numbers here are for the site O1, on which the defect costs least in r²SCAN, to within 0.05 eV, at a charge of 0.", "Aligned by the mean electrostatic potential, HSE06's valence-band top lies 0.75 eV below r²SCAN's, and its conduction-band bottom 0.32 eV above r²SCAN's, whose gap is 4.07 eV with the supercell's settings. These values leave out spin–orbit coupling, which hardly changes the ground state's gap. Unless it is said below, a deep level stays put while those edges move, so its depth changes by that edge's shift.", "With r²SCAN, VASP also relaxed the states that are stable or nearly so in a larger supercell, of 192 atoms whose images lie 13.5 Å apart, and corrected them likewise. That changed their energies by 0.00 eV at +1, +0.02 eV at 0 with the electron trapped and +0.08 eV at −1. The results include those changes, while the structures, the relaxation that follows a capture and any other state's energy are the first cell's. Counting from the valence-band top, the first cell alone gave (+1/0) at 4.30 eV; (0/−1) unsettled at 4.90 eV.", "At the level (+1/0) the electron is localised on a pair of Ta that were 3.10 Å apart. Its energy is taken from the orbital that it fills, in the distorted cell with that orbital empty, since r²SCAN would spread it out, and moves with the conduction-band bottom from r²SCAN to HSE06. The level (0/−1) isn't settled, since if the localised electron comes out too deep, it comes out too near the conduction band. The crossing (+1/−1) doesn't depend on that, and lies 4.64 eV above the valence-band top.", "At a charge of +1, it has 1 Ta at 2.07 Å and 2 Ga at 2.10 to 2.20 Å, where O had 1 Ta at 1.90 Å and 2 Ga at 1.97 to 2.04 Å. At a charge of −1, it has 2 Ga at 2.06 to 2.16 Å and 1 Ta at 2.18 Å, where O had 1 Ta at 1.90 Å and 2 Ga at 1.97 to 2.04 Å. At a charge of 0 the defect has the localised electron. It is shared by two Ta, which close from 3.10 to 2.90 Å and hold 45% and 25% of its orbital.", "At a charge of 0 the defect can capture a hole from the valence-band top, which frees 4.32 eV. The atoms then move, by 2.7 amu^½ Å in mass-weighted distance, and give 1.12 eV to phonons, so the emission peaks at 3.20 eV. Of that relaxation, 0.32 eV is the correction for the cell's size, mostly for the ions' polarisation beyond it. The motion and its forces are only those within the cell. By the forces that set off that motion, the phonons' mean energy is 69 meV, and so the Huang–Rhys factor is 16. That makes the band 0.66 eV wide at half its height in the cold, and 0.70 eV at 300 K. The two states' parabolas cross 2.3 eV up, which is the classical barrier to capture without light. Any error in HSE06's gap passes into these energies. Stiff modes rule the phonons' mean energy, so the Huang–Rhys factor is a lower bound. The hole is taken from its band's edge, though by this method it first traps itself in this crystal, by 0.68 eV, which would lower the zero-phonon line by as much. In our tests in GaN, this method's emission peaks were 0.15 to 0.9 eV too low.", "The levels on the other site are only for information, and are from r²SCAN's energies in the first supercell, counted from HSE06's valence-band top. On O2 it costs as much in mid-gap, and has (+1/0) at 4.45 eV; (0/−1) unsettled at 5.07 eV.", "By this method an electron also traps itself in the perfect crystal, by 0.27 eV, so no more than the rest of its depth binds it to the defect.", "These numbers aren't settled, and are only for information. Counted from the valence-band top, the runs put the level (0/−1) at 4.96 eV.", "F₂ and O₂ are taken as no richer than at 1000 K and 1 bar, and all else is at 0 K. With the Fermi level less than 3.15 eV above the valence-band top its energy is below zero, so it would form until it had pushed the Fermi level back."]}, "run_times": {"this_property": ["Our DFT code, r²SCAN single point (12 atoms, 72 k-points): 7 s on 4 vCPUs (Intel Xeon 6975P-C).", "Our DFT code, HSE06 single point with band energies (12 atoms, 48 k-points, bands at 11 k-points): 92 s on 16 vCPUs (AMD EPYC).", "Our DFT code, r²SCAN single point with band energies (12 atoms, 160 k-points, bands at 4 k-points): 10 s on 4 vCPUs (AMD EPYC).", "Our DFT code, r²SCAN DFPT Γ-point phonons, permittivity and Born charges with their ground state (12 atoms, 72 k-points, further k-points of its own for the field's response): 22 s on 16 vCPUs (AMD EPYC).", "pydefect, finite-size charge corrections, 35 runs: 2 to 4 s each on 4 vCPUs, summing to 90 s.", "Its runs, timed or not, include those on the perfect crystal, and any on an element, but not those behind its hull of competing phases."]}}